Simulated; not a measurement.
{"formula": "PrDyYb2S6", "space_group": "P2_1/m", "property": "Bader charges", "method": {"name": "r²SCAN+rVV10, with Bader's analysis of the density", "program": "our DFT code", "known_error": "In our tests on ten compounds of lanthanides with 4f in the core, our DFT code's charge on the lanthanide was 0.03 to 0.08 e higher than VASP's, and no other element's differed by more."}, "notes": ["Sites are numbered by element in the order of the structure's list, and are given only where an element's atoms differ by 0.05 e or more.", "A Bader charge is not an oxidation state: in a salt it's usually smaller, and in an alloy it also counts how the atoms share the space.", "Our own script averages the atoms' charges, and gives any maximum of the density on a bond between two like atoms of a non-metal or metalloid to those atoms.", "Electrons between the atoms, as in an electride, count as an atom's unless the density has a maximum there.", "The values leave out spin–orbit coupling.", "The remaining notes are on the crystal's structure and ground state.", "Pr and Dy are calculated as trivalent, with their 4f electrons held in the core, so those moments and levels are left out. Their PAW files are pslibrary's, regenerated with an added f projector that was set by agreement with VASP.", "r²SCAN binds trivalent Yb too weakly, by about 0.6 eV for each Yb atom beyond its usual error, and divalent YbCl₂ by 0.4, in our tests against measurement. It also puts Yb's filled 4f levels too high, which narrows the gap of a compound of divalent Yb or closes it.", "The ground state's values with spin–orbit coupling are our DFT code's without it, plus the changes that VASP finds in r²SCAN, since our DFT code can't add it with our PAW files that hold 4f electrons in the core.", "r²SCAN+rVV10 can give a metal moments that are too large, or that the real one lacks, and can choose the wrong order."], "caution": "The crystal's structure or ground state is in some doubt; see the notes after the results.", "values": {"mean_charges_e": {"Pr": 1.96, "Dy": 1.96, "Yb": 1.86, "S": -1.27}, "charges_of_unlike_sites_e": {"S1": -1.28, "S2": -1.3, "S3": -1.25, "S4": -1.29, "S5": -1.24, "S6": -1.28}, "mean_basin_volumes_Å3": {"Pr": 19.1, "Dy": 15.6, "Yb": 14.4, "S": 27.8}}, "structure": {"cell": {"a": 10.884, "b": 3.967, "c": 11.261, "beta": 108.55}, "sites": [["Pr", "2e", 0.0535, 0.25, 0.1984], ["Dy", "2e", 0.6807, 0.25, 0.004], ["Yb", "2e", 0.1611, 0.25, 0.5843], ["Yb", "2e", 0.4454, 0.25, 0.3354], ["S", "2e", 0.1182, 0.25, 0.9614], ["S", "2e", 0.393, 0.25, 0.5548], ["S", "2e", 0.4784, 0.25, 0.1126], ["S", "2e", 0.7314, 0.25, 0.771], ["S", "2e", 0.8041, 0.25, 0.2549], ["S", "2e", 0.9176, 0.25, 0.5943]], "relaxed_in": "r²SCAN+rVV10", "starting_structure": "a calculated one from the Materials Project"}, "ground_state": {"method": "r²SCAN+rVV10", "program": "our DFT code", "energy_above_hull_meV_per_atom": 27, "magnetic_order_without_the_4f_moments_of_Pr_and_Dy": "antiferromagnetic", "kind_of_order_is_decided_in_this_method": false}, "notes_on_the_results": {"notes": ["The remaining notes are on the crystal's structure and ground state.", "The crystal's relaxation moved far from the starting structure.", "Four compounds that might be among its lowest competing phases went uncalculated, so the energy above the hull may be too low.", "The magnetic order is undecided, since the lowest states are too close to rank with confidence.", "With an open 4f shell on Yb, the crystal may really have a gap: in our tests r²SCAN left none in NaYbS₂, to which HSE06 gave 2.2 eV."]}, "run_times": {"this_property": ["Our DFT code, r²SCAN+rVV10 single point with Bader charges, with its SCF unconverged (20 atoms, 210 k-points, spin-polarised): 12 min on 16 vCPUs (AMD EPYC).", "Our DFT code, r²SCAN+rVV10 single point with Bader charges (20 atoms, 210 k-points, spin-polarised): 15 min on 32 vCPUs (AMD EPYC).", "Together these used 11 vCPU-hours."]}}